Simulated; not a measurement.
{"material": "amorphous As₁₁Sb₁₀Se₇₉", "family": "infrared chalcogenide glasses", "design": {"base": "Se", "second": "Sb", "second_percent": 10, "third": "As", "third_percent": 11, "fourth": null, "fourth_percent": 0}, "nominal_atomic_percent": {"As": 11.0, "Sb": 10.0, "Se": 79.0}, "method": "One cell of this glass. A learned potential (a NEP) made a melt of about 100 atoms at 1400 K. The DFT code then cooled it on r²SCAN+rVV10's own forces, from 1200 to 300 K at 14 K/ps under 0.3 GPa, at Γ, with large-core PAW datasets, a cutoff of 300 eV, a smearing of 0.15 eV, steps of 10 fs and a loose convergence of the electrons. It then relaxed the atoms and the volume at 0 K, with its usual datasets. One cell's values scatter about the glass's. The load was chosen to bring six trial glasses near their measured densities when a learned potential cooled them. So fast a quench leaves more disorder than a real glass has, and the composition may really crystallise or unmix. The DFT code calculated the cells in r²SCAN+rVV10 at Γ, without spin. A cell counts as relaxed if no force is over 0.15 eV/Å. A learned potential proposes how the ions follow a strain or a field, and directions in which it slides are pinned. That can leave one cell's modulus a fifth too high. The moduli are Voigt's averages, an upper bound. Neighbours are counted within 0.4 Å of the sum of their covalent radii but not across four-membered rings, and their means are over the atoms. The mean bond length averages each kind of bond's median. The formation energy is from the elements' crystals, in the same build and at the same cutoff but on their own k-meshes, with no correction. The electrons' responses are plain r²SCAN's. ε∞ and the Born charges are by perturbation theory, on a shifted 2×2×2 mesh. The spectrum is the DFT code's, of independent electrons on a 2×2×2 mesh, with the empty bands raised by HSE06's shift. Tauc's line is fitted where α is 100,000 to 400,000 per cm. The index is at 1550 nm, from that spectrum alone. The index leaves out the defects' absorption, below the Tauc gap or under 0.25 eV in r²SCAN. From that cut up to the foot of the range of Tauc's fit, or to 0.2 eV above the cut if that is higher, ε₂ is capped by a curve of Tauc's form, (1 − cut/E)², which is scaled to meet the spectrum there, so that ε₂ falls to zero with no step. That shape is a choice. The cut, and the share of ε₂ that the cap keeps, are the whole glass's. A nearly gapless cell's index can be a fifth from the others'. In plain r²SCAN this cell's gap is 1.28 eV at Γ, but 1.11 eV on the spectrum's mesh, so a gap at Γ overstates its band gap.", "check_against_measurements": "None of these values has been checked against measurements.", "atoms_in_the_cell": {"As": 10, "Sb": 10, "Se": 77}, "density_g_per_cm3": 4.45, "youngs_modulus_gpa": null, "mean_coordination": 2.206, "mean_bond_length_angstrom": 2.444, "formation_energy_ev_per_atom": -0.009, "static_dielectric_constant": 10.313, "refractive_index": 2.753, "tauc_gap_ev": null, "bulk_modulus_gpa": null, "shear_modulus_gpa": null, "electronic_dielectric_constant": 7.76, "hse06_gap_between_levels_at_gamma_ev": 1.808, "failures": [], "structure_relaxed_by_dft": {"cubic_cell_side_angstrom": 14.427, "positions_angstrom": {"As": [[1.804, 3.351, 0.183], [13.48, 0.35, 10.377], [6.903, 2.855, 9.617], [12.944, 10.786, 6.907], [12.432, 5.357, 7.959], [1.996, 11.345, 13.283], [12.114, 14.267, 6.898], [8.18, 13.31, 2.561], [4.613, 6.999, 6.785], [4.659, 6.729, 4.353]], "Sb": [[10.566, 2.536, 9.336], [7.82, 12.836, 10.448], [3.504, 3.174, 9.537], [1.525, 10.292, 9.914], [7.817, 8.907, 12.561], [10.934, 5.969, 13.833], [1.527, 11.703, 4.592], [5.539, 11.687, 5.172], [13.761, 8.279, 12.525], [6.523, 6.954, 0.906]], "Se": [[13.811, 3.285, 14.252], [11.017, 12.365, 1.175], [9.219, 6.263, 3.393], [0.642, 11.926, 7.03], [8.521, 4.9, 6.801], [13.792, 8.542, 6.874], [10.828, 10.79, 13.905], [12.032, 12.833, 9.917], [6.694, 4.835, 13.772], [11.782, 7.658, 7.818], [5.96, 1.46, 1.208], [6.897, 13.847, 0.531], [1.545, 3.443, 6.356], [12.421, 2.633, 4.717], [7.94, 10.285, 7.459], [0.414, 0.498, 1.037], [2.864, 9.444, 4.658], [12.434, 11.05, 4.525], [6.933, 13.807, 4.552], [6.857, 5.336, 9.969], [0.156, 5.408, 9.184], [5.674, 11.543, 11.317], [2.547, 0.711, 1.972], [13.323, 5.133, 12.874], [10.894, 5.149, 9.754], [6.364, 7.964, 5.501], [11.211, 7.933, 12.133], [1.919, 12.532, 11.192], [1.413, 5.704, 7.243], [7.74, 2.44, 2.361], [5.206, 2.263, 11.21], [2.574, 5.287, 13.442], [8.862, 7.985, 0.378], [3.465, 13.301, 5.121], [2.175, 3.976, 4.181], [5.008, 10.483, 9.313], [3.519, 7.262, 10.126], [3.397, 1.043, 7.964], [8.632, 2.207, 11.065], [6.62, 13.71, 8.234], [2.988, 8.841, 6.96], [7.855, 10.933, 2.41], [11.17, 1.614, 1.3], [6.389, 3.861, 6.348], [5.796, 4.572, 4.215], [11.407, 14.3, 14.199], [1.462, 2.827, 11.126], [12.421, 6.671, 1.439], [3.512, 12.964, 1.916], [9.681, 4.423, 4.845], [10.66, 1.285, 5.606], [14.361, 11.919, 14.377], [8.642, 11.38, 13.109], [13.701, 9.697, 0.4], [0.231, 4.895, 3.19], [0.858, 7.15, 3.606], [8.937, 10.614, 9.589], [10.417, 13.888, 8.568], [11.972, 1.86, 11.418], [14.138, 1.034, 4.623], [13.504, 1.403, 8.199], [9.63, 9.869, 5.95], [13.481, 10.117, 10.752], [10.334, 11.972, 4.973], [1.728, 7.797, 1.515], [8.012, 5.598, 11.973], [2.667, 8.751, 11.731], [9.327, 2.938, 0.697], [5.566, 10.635, 2.753], [11.104, 7.599, 3.201], [13.656, 13.97, 2.897], [4.413, 13.761, 9.185], [2.366, 1.639, 12.963], [3.826, 12.734, 14.034], [5.664, 8.261, 9.713], [5.505, 8.713, 13.771], [3.398, 6.148, 1.047]]}}, "notes_on_the_results": {"why_null": "Values of tauc_gap_ev that aren't known to be sound are left out. Values of youngs_modulus_gpa, bulk_modulus_gpa and shear_modulus_gpa that aren't known to be sound are left out."}, "run_times": ["melt and quench on a learned NEP in LAMMPS, and an anneal on PET-MAD-S 1.6, of which only 4 hot melts are used here, 6 runs (97 to 103 atoms): 738 to 818 s each on 4 vCPUs (Intel Xeon).", "r²SCAN+rVV10 dynamics in the DFT code, for one of a quench's four stages, 16 runs (97 to 103 atoms): 183 to 338 s each on one H100.", "r²SCAN+rVV10 relaxation, 4 runs (97 to 103 atoms): 164 to 441 s each on 8 vCPUs (AMD EPYC, Intel Xeon).", "r²SCAN optical spectrum and HSE06 levels in the DFT code, 4 runs (97 to 103 atoms): 192 to 258 s each on 16 vCPUs (AMD EPYC).", "r²SCAN+rVV10 elastic constants in the DFT code, with the ions' moves proposed by the learned potential PET-MAD-S 1.6, 4 runs (97 to 103 atoms): 162 to 627 s each on 16 vCPUs (AMD EPYC, Intel Xeon).", "r²SCAN response to a field in the DFT code, 4 runs (97 to 103 atoms): 21 to 25 s each on one H100.", "r²SCAN+rVV10 force constants in the DFT code, along moves proposed by the learned potential PET-MAD-S 1.6, 4 runs (97 to 103 atoms): 165 to 867 s each on 16 vCPUs (AMD EPYC, Intel Xeon)."]}